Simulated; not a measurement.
{"formula": "LiAgSnBr4", "space_group": "Imma", "property": "Mössbauer parameters", "of": {"nucleus": "119Sn"}, "method": {"name": "r²SCAN+rVV10", "program": "dft", "known_error": "In our tests its isomer shifts missed 27 measured ones by 0.12 mm/s on average, and its splittings were typically a quarter off, and too large for tin(II)."}, "notes": ["The parameters are for atoms at rest. Velocities are for the γ ray of 23.87 keV. The splitting has the sign of eQVzz, for the excited level's tabulated quadrupole moment Q of −132 mb (Stone, IAEA, INDC(NDS)-0833, 2021).", "The isomer shift is against CaSnO₃ or SnO₂, from the density at the nucleus by a straight line that is fitted to the measured shifts of 27 sites. How well it ranks similar crystals hasn't been tested.", "Spin–orbit coupling is left out, which can move the gradients at and beside Sn. In our tests it moved some heavy elements' by next to nothing, and Bi's in Bi₂Se₃ by over half.", "The remaining notes are on the crystal's structure and ground state.", "r²SCAN+rVV10 puts Cu's and Ag's filled d levels too high, so such a compound's gap is typically 1 to 2 eV too narrow, and can close."], "values": {"sites": {"Sn": {"isomer_shift_mm_per_s": 4.27, "quadrupole_splitting_mm_per_s": 0.19, "Vzz_1e21_V_per_m2": -2.3, "asymmetry": 0.08, "Vzz_axis": "along c (towards a neighbouring Br)"}}}, "structure": {"cell": {"a": 8.159, "b": 8.388, "c": 11.728}, "sites": [["Li", "4e", 0, 0.25, 0.6421], ["Ag", "4c", 0.25, 0.25, 0.25], ["Sn", "4a", 0, 0, 0], ["Br", "8h", 0, 0.0121, 0.2521], ["Br", "8i", 0.2405, 0.25, 0.501]], "relaxed_in": "r²SCAN+rVV10", "starting_structure": "a calculated one from the Alexandria database"}, "ground_state": {"method": "r²SCAN+rVV10", "program": "dft", "energy_above_hull_meV_per_atom": 45, "magnetic_order": "none"}, "notes_on_the_results": {"notes": ["By Löwdin's projections, Sn's valence shell holds 1.97 s and 1.44 p electrons, of which the p orbital along the axis of Vzz holds 0.49 electrons, and the two across it 0.47 each on average. These counts move charge from anions to cations, so they compare only between sites with like neighbours, and to about 0.03 electron. In our tests an imbalance of under 0.2 electron followed the gradient poorly. In a few test crystals an s electron was worth about +3.6 mm/s of shift, and a p electron −0.4."]}, "run_times": {"this_property": ["r²SCAN+rVV10 single point with electric field gradients (14 atoms, 5×5×5 k-mesh): 9 s on 16 vCPUs (Intel Xeon).", "r²SCAN+rVV10 single point (14 atoms, 5×5×5 k-mesh): 12 s on 16 vCPUs (Intel Xeon).", "Together these used 5.6 vCPU-minutes."]}}